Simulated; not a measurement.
{"formula": "BaTe4O9", "space_group": "C2/c", "property": "relaxed structure and ground state", "method": {"name": "r²SCAN", "program": "dft", "spin_orbit_shift_from": {"band gap": "r²SCAN+SOC", "formation energy": "r²SCAN+SOC"}, "in_general": "The crystal is relaxed with density functional theory in a plane-wave PAW code, using r²SCAN, a meta-GGA functional, with spin. DFT starts from a learned potential's guess (PET-MAD or PET-OMat) where that lies near the starting structure, and from the starting structure too where the guess goes far. A few collinear magnetic orders are tried wherever a moment survives, and the relaxation keeps the starting symmetry unless such an order lowers it. All this is at 0 K, for perfectly ordered crystals, without zero-point energy, spin–orbit coupling, a Hubbard U or long-range dispersion forces."}, "values": {"volume_Å3_per_atom": 17.14, "density_g_per_cm3": 5.48, "formation_energy_eV_per_atom": -1.455, "cohesive_energy_eV_per_atom": 4.07, "band_gap_eV": 3.54, "least_direct_gap_eV": 3.65, "formation_energy_with_spin_orbit_eV_per_atom": -1.439, "band_gap_with_spin_orbit_eV": 3.47, "magnetic_order": "none"}, "structure": {"cell": {"a": 19.693, "b": 4.55, "c": 23.294, "beta": 113.13}, "sites": [["Ba", "8f", 0.2089, 0.2174, 0.1596], ["Te", "8f", 0.0398, 0.323, 0.6528], ["Te", "8f", 0.0831, 0.348, 0.5086], ["Te", "8f", 0.1129, 0.1727, 0.2813], ["Te", "8f", 0.197, 0.0159, 0.4498], ["O", "8f", 0.0064, 0.4975, 0.0566], ["O", "8f", 0.0602, 0.2833, 0.1822], ["O", "8f", 0.0906, 0.2145, 0.746], ["O", "8f", 0.1128, 0.2611, 0.4349], ["O", "8f", 0.1261, 0.2633, 0.6412], ["O", "8f", 0.1361, 0.311, 0.0321], ["O", "8f", 0.1672, 0.0651, 0.8607], ["O", "8f", 0.203, 0.2355, 0.2763], ["O", "8f", 0.2383, 0.1782, 0.551]], "relaxed_in": "r²SCAN", "starting_structure": "a measured one from the Crystallography Open Database", "before_relaxation": {"space_group": "C2/c", "cell": {"a": 19.535, "b": 4.51, "c": 23.302, "beta": 112.96}, "sites": [["Ba", "8f", 0.2089, 0.2107, 0.1594], ["Te", "8f", 0.0375, 0.3275, 0.6524], ["Te", "8f", 0.0836, 0.3452, 0.5083], ["Te", "8f", 0.1106, 0.1676, 0.2807], ["Te", "8f", 0.1973, 0.0111, 0.4479], ["O", "8f", 0.006, 0.4947, 0.0564], ["O", "8f", 0.0568, 0.2752, 0.182], ["O", "8f", 0.0871, 0.2217, 0.7457], ["O", "8f", 0.112, 0.2554, 0.4341], ["O", "8f", 0.125, 0.2687, 0.6415], ["O", "8f", 0.1365, 0.3125, 0.0308], ["O", "8f", 0.1646, 0.0807, 0.8602], ["O", "8f", 0.2016, 0.2295, 0.2758], ["O", "8f", 0.2388, 0.1763, 0.5533]]}}, "measured": ["Measured at an unlisted temperature: a = 19.535 Å, b = 4.510 Å, c = 23.302 Å and β = 112.96° (Johnston and Harrison, Journal of the American Chemical Society, 2002; COD 4114761). The relaxed volume is 1.5% larger. In the measured cell, the relaxed fractional coordinates put every atom within 0.09 Å of its measured place."], "notes_on_the_results": {"notes": ["Relaxed BaTe₄O₉: space group C2/c, 56 atoms in the primitive cell, 17.14 Å³ per atom, 5.48 g/cm³", "Neighbours: Ba has 9 O at 2.66 to 3.34 Å [1 more O at 3.70 Å]. Te1 and Te3 have 4 O at 1.84 to 2.23 Å. Te2 and Te4 have 4 O (3 at 1.83 to 2.06 and 1 at 2.29 to 2.31 Å). O1 has 3 Te (1 at 1.94, 1 at 2.23 and 1 at 2.31 Å). O2 and O9 have 2 Te (1 at 1.89 to 1.90 and 1 at 2.19 to 2.29 Å) (101 to 123° apart) and 1 Ba at 3.19 to 3.34 Å. O3 and O4 have 2 Te at 1.91 to 2.06 Å (118 to 127° apart). O5 has 1 Te at 1.84 Å and 2 Ba at 2.66 and 2.81 Å. O6 has 1 Te at 1.83 Å and 1 Ba at 2.78 Å. O7 has 2 Te at 1.96 and 2.05 Å (134° apart) and 1 Ba at 2.84 Å. O8 has 1 Te at 1.85 Å and 3 Ba (1 at 2.77, 1 at 2.83 and 1 at 2.96 Å).", "Formation energy: −1.455 eV per atom, from bcc Ba (space group Im-3m), trigonal Te (space group P3_121) and O₂ molecules.", "Magnetism: no moments survive from a start with parallel spins.", "Band gap (r²SCAN): 3.54 eV, indirect, from the zone-boundary point k = (0.5, 0.5, 0) to the zone-boundary point k = (1, 0, 0). The least direct gap is 3.65 eV, at a point near k = (0.11, 0.5, −0.06). Here k is in the reciprocal axes of the conventional cell.", "Band gap in r²SCAN, with spin–orbit coupling: 3.47 eV, against 3.54 eV without it. With it the least direct gap is 3.61 eV.", "In r²SCAN the coupling raises the formation energy by 0.016 eV per atom, to −1.439."]}, "run_times": {"this_calculation": ["The learned potential PET-MAD, first guess at the structure, which DFT may not use (56 atoms): 16 s on 4 vCPUs (AMD EPYC).", "r²SCAN single point, 3 runs (56 atoms): from 25 s (12 k-points) to 47 s (48 k-points) on 16 vCPUs, summing to 2.0 min.", "r²SCAN relaxation (56 atoms, 12 k-points, 9 steps): 34 s on 16 vCPUs (AMD EPYC).", "r²SCAN single point with band energies, 2 runs (56 atoms, 12 k-points): 36 s (bands at 36 k-points) and 73 s (bands at 41 k-points) on 16 vCPUs.", "r²SCAN+SOC single point with band energies (56 atoms, 12 k-points, bands at 11 k-points): 2.1 min on 16 vCPUs (Intel Xeon).", "Together these used 1.7 vCPU-hours."]}}